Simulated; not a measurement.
{"formula": "Sr2NbMoO6", "space_group": "C2/m", "property": "dielectric response", "method": {"name": "r²SCAN+U (U = 2.7 eV on Mo) finite displacements for the vibrations and the Born charges, by forces and Berry phases, and HSE06 perturbation theory for the electronic permittivity, at 0 K, in its magnetic order and averaged over that order's domains", "program": "dft", "known_error": "In our tests of this method on magnetic insulators in which HSE06 gave a value, most of them with a U, the electronic permittivity was typically 5% from the measured one (12 crystals, whose mean errors reached 10%), and the static one typically 7% (15, many measured at room temperature, whose mean errors reached 21%), but no tested crystal had a moment on a 4d or 5d metal."}, "notes": ["Perturbation theory here doesn't take r²SCAN with spin, so the electronic permittivity is HSE06's, on the same structure.", "The indices and the reflectance, at normal incidence, hold well below the gap and above the vibrations, and the polarisability is by Clausius and Mossotti's relation. A single permittivity is a mean over directions, and the single index and the reflectance follow from the mean electronic permittivity. The principal indices are listed lowest first, and the birefringence is their spread.", "Tensors have x along a and y in the plane of a and b, and a Born tensor is that of the atom at its site's listed position, with a row for each direction of the field. An element's sites are numbered in the structure's order.", "The listed frequencies are harmonic, at Γ and transverse, with each degenerate set given once. Stability away from Γ wasn't calculated.", "The remaining notes are on the crystal's structure and ground state.", "A non-collinear magnetic order, of which none was calculated, may be lower.", "The gap in r²SCAN+U may be too narrow, but a U on Mo or W can also open a gap in a crystal that is really a metal.", "r²SCAN+U can choose the wrong magnetic order, or give one to a crystal that really has none."], "caution": "The crystal's structure or ground state is in some doubt; see the notes after the results.", "structure": {"cell": {"a": 9.859, "b": 5.691, "c": 5.743, "beta": 125.45}, "sites": [["Sr", "4i", 0.25, 0, 0.7558], ["Nb", "2a", 0, 0, 0], ["Mo", "2d", 0, 0.5, 0.5], ["O", "4i", 0.2423, 0, 0.3087], ["O", "8j", 0.0356, 0.2443, 0.7937]], "relaxed_in": "r²SCAN+U (U = 2.7 eV on Mo)", "starting_structure": "a calculated one, made by putting other elements into a structure from the Materials Project or the Crystallography Open Database and relaxing it with the learned potential PET-OMat"}, "values": {"static_permittivity": 22.5, "electronic_permittivity": 5.81, "ionic_permittivity": 16.6, "refractive_index": 2.41, "principal_refractive_indices": [2.369, 2.427, 2.437], "birefringence": 0.068, "reflectance_below_the_gap": 0.171, "electronic_polarisability_Å3_per_formula_unit": 19.3, "static_permittivity_tensor": [[22.5, 0, 1.3], [0, 25.2, 0], [1.3, 0, 19.7]], "electronic_permittivity_tensor": [[5.71, 0, -0.15], [0, 5.89, 0], [-0.15, 0, 5.84]], "born_charges_e": [{"site": "Sr", "mean": 2.57, "tensor": [[2.55, 0, -0.02], [0, 2.57, 0], [-0.11, 0, 2.6]]}, {"site": "Nb", "mean": 7.72, "tensor": [[7.83, 0, 0.66], [0, 7.68, 0], [-0.78, 0, 7.67]]}, {"site": "Mo", "mean": 3.48, "tensor": [[3.52, 0, 0.01], [0, 3.34, 0], [0.02, 0, 3.58]]}, {"site": "O1", "mean": -2.73, "tensor": [[-3.52, 0, -1.73], [0, -1.56, 0], [-1.39, 0, -3.12]]}, {"site": "O2", "mean": -2.72, "tensor": [[-2.35, -0.99, 0.71], [-1.17, -3.26, 1.19], [0.94, 1.26, -2.55]]}], "infrared_active_frequencies_cm-1": [120, 134, 159, 250, 262, 289, 302, 303, 319, 325, 328, 340, 542, 546, 566], "permittivity_that_each_adds": [3.31, 2.31, 1.07, 0.16, 0.13, 0.87, 0.43, 0.0, 0.46, 1.76, 1.23, 1.99, 0.99, 1.06, 0.86], "other_optical_frequencies_cm-1": [70, 77, 130, 131, 141, 213, 383, 399, 409, 631, 639, 795], "highest_polar_longitudinal_frequency_cm-1": 734}, "ground_state": {"method": "r²SCAN+U", "program": "dft", "energy_above_hull_meV_per_atom": 0, "magnetic_order": "antiferromagnetic"}, "notes_on_the_results": {"notes": ["Of the 16.6 that the ions add to the mean permittivity, 3.31 comes from the vibration at 120 cm⁻¹ (kinetic energy 59% Sr, 22% O and 11% Mo), 2.31 from that at 134 cm⁻¹ (61% Sr, 17% O and 13% Mo) and 1.99 from that at 340 cm⁻¹ (65% O, 23% Nb and 11% Mo). The polar vibrations' mean frequency, weighted by what each adds and taken over inverse squares, is 186 cm⁻¹.", "The lowest optical vibration's kinetic energy is 100% O, and the highest one's 100% O.", "The structure's symmetry forbids piezoelectricity.", "For comparison, the crystal was relaxed again and calculated wholly in PBEsol, with a U of 4.38 eV on Mo. Its volume there is 1.5% smaller. Its gap on the k-mesh is then 1.52 eV. That gives a mean electronic permittivity of 5.96 and a static one of 22.7, with the lowest vibration at 76 cm⁻¹. That relaxation, and any run in PBEsol with phonons or Berry phases, count in this record's times, but not in its values.", "The remaining notes are on the crystal's structure and ground state.", "The lowest calculated mixture of competing phases rests on the fitted energy of Mo, with which that metal's compounds are usually off by 0.1 eV for each of its atoms, and seldom by over 0.3. Alloys and other metal-rich compounds of Mo are left out in r²SCAN+U, and one of them might lower the mixture.", "In its magnetic order, a distortion shifts atoms by up to 0.04 Å, which is averaged out in the structure that is given."]}, "run_times": {"this_property": ["r²SCAN+U finite-difference Γ-point phonons with their ground state (20 atoms, 60 k-points, spin-polarised): 3.3 min on 16 vCPUs (AMD EPYC).", "r²SCAN+U single point with Berry-phase polarisation, 31 runs (20 atoms, 100 k-points, spin-polarised): 16 to 54 s each on 16 vCPUs, summing to 16 min.", "HSE06 single point (20 atoms, 18 k-points, spin-polarised): 26 s on 16 vCPUs (Intel Xeon).", "HSE06 DFPT permittivity and Born charges with their ground state (20 atoms, 18 k-points, further k-points of its own for the field's response, spin-polarised): 5.9 min on 32 vCPUs (Intel Xeon).", "PBEsol+U single point (20 atoms, 36 k-points, spin-polarised): 19 s on 4 vCPUs (AMD EPYC).", "PBEsol+U single point (20 atoms, 150 k-points, spin-polarised): 17 s on 16 vCPUs (AMD EPYC).", "PBEsol+U relaxation (20 atoms, 36 k-points, spin-polarised, 5 steps): 11 s on 16 vCPUs (AMD EPYC).", "PBEsol+U single point with band energies, 2 runs (20 atoms, 150 k-points, spin-polarised): 24 s (bands at 45 k-points) and 26 s (bands at 131 k-points) on 16 vCPUs (AMD EPYC).", "PBEsol+U DFPT Γ-point phonons, permittivity and Born charges with their ground state (20 atoms, 64 k-points, further k-points of its own for the field's response, spin-polarised): 73 s on 16 vCPUs (AMD EPYC).", "Together these used 9.2 vCPU-hours."]}}